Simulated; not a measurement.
{"formula": "Cm2PN4", "space_group": "Pnma", "property": "relaxed structure and formation energy", "method": {"name": "r²SCAN", "program": "dft", "known_error": "On compounds of Pa to Cm in our tests, with or without rVV10, it missed over 50 measured formation enthalpies by 0.07 to 0.08 eV per atom and 147 volumes by 2.2% on average."}, "notes": ["DFT took every step of the relaxation. No distortion of lower symmetry was looked for, except any that an order of spins or orbitals brings, so the crystal may be unstable against one.", "The values with spin–orbit coupling rest on a further run, with no atom moved and the spins started along c. All the others leave it out. With Pa to Cm we haven't tested the coupling's effect on the formation energy against measurement, and it can differ much between functionals and between programs.", "The hull is built from a list of measured and predicted phases of these elements, in the same method. Most of those were relaxed by a learned potential and then loosely by DFT, which in a few left the potential's cell as it was.", "In our tests the cohesive energies of Th to Cm missed by up to 1 eV per atom.", "The density takes Cm's mass number as 247.", "The states at the Fermi level are averaged over about 0.1 eV.", "A label such as Cm1 counts that element's sites, in the structure's order.", "Our list of phases has no other structure of this formula, so none was compared.", "Nearly all the compounds of Cm from which the hull is built are copies of like elements' compounds, so a missing competing phase is likelier than usual.", "Curium has no stable isotope, so this crystal is radioactive.", "r²SCAN can choose the wrong magnetic order in a metal."], "values": {"formation_energy_eV_per_atom": -1.218, "energy_above_hull_meV_per_atom": 0, "cohesive_energy_eV_per_atom": 5.52, "band_gap_eV": 0.0, "states_at_fermi_level_per_eV_per_atom": 0.31, "unenhanced_sommerfeld_coefficient_mJ_per_K2_per_mol_of_atoms": 0.74, "density_g_per_cm3": 10.78, "volume_Å3_per_atom": 12.78, "magnetic_order": "ferromagnetic", "kind_of_order_is_decided_in_this_method": true, "net_moment_μB_per_formula_unit": 13.0, "formation_energy_with_spin_orbit_eV_per_atom": -1.215, "band_gap_with_spin_orbit_eV": 0.0, "states_at_fermi_level_with_spin_orbit_per_eV_per_atom": 0.33, "dimensions_of_bonding": 3, "is_polar": false, "nearest_neighbours_Å": {"P–N": 1.62, "Cm–N": 2.27}, "neighbours": {"Cm1": "9 N (7 at 2.42 to 2.62 and 2 at 2.95 Å)", "Cm2": "10 N (1 at 2.27 and 9 at 2.56 to 3.15 Å) [1 more N at 3.55 Å]", "P": "4 N (3 at 1.62 and 1 at 1.65 Å)", "N1": "1 P at 1.65 Å and 5 Cm at 2.44 to 2.75 Å", "N2": "1 P at 1.62 Å and 4 Cm (1 at 2.27, 1 at 2.62 and 2 at 2.95 Å)", "N3": "1 P at 1.62 Å and 5 Cm at 2.42 to 3.15 Å"}, "shortest_distances_of_other_pairs_Å": {"Cm–P": 2.98, "Cm–Cm": 3.48}, "lowest_mixture_of_other_formulas": [{"formula": "Cm3PN5", "space_group": "I4/mcm", "share_of_atoms": 0.857, "formation_energy_eV_per_atom": -1.325, "structure_is_by_analogy": true}, {"formula": "P3N5", "space_group": "C2/c", "share_of_atoms": 0.127, "formation_energy_eV_per_atom": -0.421, "structure_is_from": "the Materials Project"}, {"formula": "N2", "space_group": "Pa-3", "share_of_atoms": 0.016, "formation_energy_eV_per_atom": -0.016, "structure_is_from": "the Materials Project"}], "energy_above_that_mixture_meV_per_atom": -28}, "structure": {"cell": {"a": 6.857, "b": 5.454, "c": 9.572}, "sites": [["Cm", "4c", -0.003, 0.25, 0.1961], ["Cm", "4c", 0.1541, 0.25, 0.5713], ["P", "4c", 0.2201, 0.25, 0.9206], ["N", "4c", 0.313, 0.25, 0.0795], ["N", "4c", 0.4845, 0.25, 0.5779], ["N", "8d", 0.1929, 0.5044, 0.3488]], "relaxed_in": "r²SCAN", "before_relaxation": {"source": "a guess, made by putting other elements into another crystal's structure, with its cell estimated from like compounds, by learned potentials and a fit to DFT's volumes", "space_group": "Pnma", "cell": {"a": 6.87, "b": 5.476, "c": 9.557}, "sites": [["Cm", "4c", 0.0007, 0.25, 0.1933], ["Cm", "4c", 0.1522, 0.25, 0.5779], ["P", "4c", 0.2228, 0.25, 0.9197], ["N", "4c", 0.3243, 0.25, 0.0739], ["N", "4c", 0.49, 0.25, 0.5737], ["N", "8d", 0.1975, 0.511, 0.3418]]}}, "notes_on_the_results": {"notes": ["Through its 9 N, Cm1 shares faces with 8 Cm, edges with 2 Cm and 3 P, and corners with 5 Cm and 3 P. Through its 10 N, Cm2 shares faces with 8 Cm and 1 P, edges with 2 Cm and 3 P, and corners with 9 Cm and 1 P. Through its 4 N, P shares a face with 1 Cm, edges with 6 Cm, and corners with 4 Cm.", "The formation energy is relative to antiferromagnetic distorted double hcp Cm, black P (measured enthalpies usually start from red P or else from white P, which lies higher) and N₂ molecules.", "The relaxed crystal is itself among the listed phases, one built by analogy with a form of Nd₂PN₄.", "Its Fermi level lies about 0.8 eV below a gap of about 1.7 eV, with 4 holes between them for every 28 atoms."]}, "run_times": {"relaxation_and_ground_state": ["r²SCAN single point (28 atoms, 36 k-points, spin-polarised): 3.8 min on 4 vCPUs (Intel Xeon).", "r²SCAN single point, 21 runs (spin-polarised): from 26 s (28 atoms, 90 k-points, light settings) to 6.5 min (56 atoms, 48 k-points, light settings) on 16 vCPUs (Intel Xeon), summing to 45 min.", "r²SCAN relaxation, 2 runs (28 atoms, 120 k-points, spin-polarised, 8 steps): 7.3 to 12 min each on 16 vCPUs (Intel Xeon).", "r²SCAN single point with band energies, 2 runs (28 atoms, 240 k-points, spin-polarised): 2.1 min (bands at 32 k-points) and 3.5 min (bands at 138 k-points) on 16 vCPUs (Intel Xeon).", "r²SCAN single point with density of states (28 atoms, 64 k-points, 512-point k-mesh for the density of states, spin-polarised): 2.3 min on 16 vCPUs (Intel Xeon).", "r²SCAN+SOC single point with density of states (28 atoms, 64 k-points, 512-point k-mesh for the density of states): 24 min on 16 vCPUs (Intel Xeon).", "Together these used 26 vCPU-hours."]}}